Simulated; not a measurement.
{"formula": "NbS2", "space_group": "Cmcm", "property": "band gap and magnetic moments under pressure", "method": {"name": "r²SCAN+rVV10, from cells of slightly less and more volume with the shape and atoms relaxed, at 0 K", "program": "dft", "known_error": "In our tests of r²SCAN on nine mostly stiff crystals without moments, the gap's dE/d ln V was on average 1.0 eV from the measured one and its dE/dP 7 meV per GPa, though a soft crystal's error per GPa can be many times that, and those tests say nothing of a magnet's slopes."}, "notes": ["Its molecules, chains or layers are only weakly bound to one another, so the modulus, and any slope per GPa, is rough.", "The remaining notes are on the crystal's structure and ground state.", "A crystal with this formula and space group has been made, but this one began from another, predicted structure, and needn't have the same arrangement of atoms.", "The crystal's structure is within 0.1 Å of space group P6_3/mmc.", "r²SCAN+rVV10 can choose the wrong magnetic order, or give one to a crystal that really has none."], "caution": "The crystal's structure or ground state is in some doubt; see the notes after the results.", "values": {"gap_slope_with_pressure_meV_per_GPa": null, "gap_slope_with_log_volume_eV": null, "least_direct_gap_slope_with_log_volume_eV": null, "log_moment_slope_with_log_volume": 0.79, "hydrostatic_bulk_modulus_GPa": 35.8}, "measured": ["Measured on NbS2 (phase not stated): bulk modulus 57 GPa."], "structure": {"cell": {"a": 3.337, "b": 5.793, "c": 12.149}, "sites": [["Nb", "4c", 0, 0.0026, 0.25], ["S", "8f", 0, 0.3341, 0.1217]], "relaxed_in": "r²SCAN+rVV10", "starting_structure": "a calculated one from the Alexandria database"}, "ground_state": {"method": "r²SCAN+rVV10", "program": "dft", "energy_above_hull_meV_per_atom": 0, "band_gap_eV": 0.06, "magnetic_order": "antiferromagnetic", "kind_of_order_is_decided_in_this_method": false}, "notes_on_the_results": {"notes": ["With 1% less and more volume (steps of 0.01 in ln V), and the shape and atoms relaxed, in the same magnetic order, the pressure changes by +0.38 and −0.34 GPa, which is a bulk modulus of 35.8 GPa. Each 1% of volume changes a by 0.11%, b by 0.11% and c by 0.78%.", "The r²SCAN+rVV10 gap falls under 0.05 eV, which counts as none, when squeezed, so no slope is given. From the squeezed cell to the stretched one, the conduction bands begin 0.038, 0.056 and 0.073 eV above the top of the valence bands.", "The integral of the spin density's size, which is 0.23 μB per atom, changes by −0.82% when squeezed and by +0.75% when stretched, so d ln m/d ln V is 0.79.", "The remaining notes are on the crystal's structure and ground state.", "The crystal's relaxation began in space group P6_3/mmc with 6 atoms in the primitive cell, and didn't keep that symmetry.", "The magnetic order is undecided, since the lowest states are too close to rank with confidence. DFT often gives a metal weak moments that the real one lacks, so this one's may not be real.", "Calculated moments can open a gap as narrow as this crystal's in one that is really a metal, as r²SCAN's do in TaSe₂, though a real gap may also be wider."]}, "run_times": {"this_property": ["r²SCAN+rVV10 relaxation in a fixed cell, 6 runs (24 atoms, 180 k-points, spin-polarised): from 19 s (1 step) to 64 s (5 steps) on 16 vCPUs (AMD EPYC), summing to 4.3 min.", "r²SCAN+rVV10 single point with band energies, 3 runs (24 atoms, 180 k-points, bands at 132 k-points, spin-polarised): 50 to 53 s each on 16 vCPUs (AMD EPYC), summing to 2.6 min.", "Together these used 1.8 vCPU-hours."]}}